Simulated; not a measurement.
{"series": "on bare Nb(110): MCl₅ dissociates at its bond to Cl", "what_changes": "the central atom M", "about": "These values are gathered from the members' own records, and the series may have further members that aren't given here. A pair of members is compared in the methods that have both. The methods disagree on it if two put it in opposite orders, each by more than any stated margin, and it's otherwise too close to tell if one is within that margin. Signs are counted likewise. A percentage is null where the mean size is within the margin. Agreement between methods doesn't show that they're right.", "quantities": [{"quantity": "the adsorption energy, in eV", "methods_and_checks": ["Plane-wave PAW DFT on slabs in the DFT code, with no zero-point terms. A learned potential proposed the structures, r²SCAN+rVV10 converged them, and any other method is a single point on those. This sort of step missed our check against measurements. Against 10 barriers from the gas to the dissociation of H₂, CH₄ and NH₃ on elemental metals, derived from experiments, r²SCAN+rVV10 was off by 0.34 eV on average (55% of their mean size), and too low in 9. Of 24 differences over 0.3 eV between those cases, r²SCAN+rVV10 had the right sign in 24, and was off by 0.26 eV (35%) on average. Most of the references are for a rigid face, where ours relaxes. That of H₂ on Ru is on the way in from the gas, where ours is a later saddle. No precursor was checked. RPBE has no dispersion term, so can put a state that dispersion binds, as it does a large adsorbed molecule, far too high. The methods' agreement is therefore also counted without it."], "members": [{"member": "Mo", "note": "Its own record lists a doubt.", "r²SCAN+rVV10": -8.9, "rev-vdW-DF2": -7.99, "RPBE": -5.81}, {"member": "W", "note": "Its own record lists a doubt.", "r²SCAN+rVV10": -7.97, "rev-vdW-DF2": -7.14, "RPBE": -4.9}], "agreement": {"margin": 0.03, "all methods but RPBE": {"on_each_member's_sign": {"agree": 2, "disagree": 0}, "on_each_pair's_order": {"agree": 1, "disagree": 0}}, "all methods": {"on_each_member's_sign": {"agree": 2, "disagree": 0}, "on_each_pair's_order": {"agree": 1, "disagree": 0}}, "rev-vdW-DF2 against r²SCAN+rVV10": {"on_each_member's_sign": {"agree": 2, "disagree": 0}, "on_each_pair's_order": {"agree": 1, "disagree": 0}, "mean_difference": 0.87, "mean_absolute_difference_as_percent_of_the_mean_size": 10.3, "mean_absolute_difference_in_changes_between_members_as_percent_of_their_mean_size": 8.6}, "RPBE against r²SCAN+rVV10": {"on_each_member's_sign": {"agree": 2, "disagree": 0}, "on_each_pair's_order": {"agree": 1, "disagree": 0}, "mean_difference": 3.08, "mean_absolute_difference_as_percent_of_the_mean_size": 36.5, "mean_absolute_difference_in_changes_between_members_as_percent_of_their_mean_size": 2.2}}}]}